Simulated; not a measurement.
{"formula": "ScMg2In5", "space_group": "I4/mmm", "property": "orbital make-up of the electronic states", "method": {"name": "r²SCAN, with Löwdin's projections of the states", "program": "our DFT code", "known_error": "In our tests on 61 crystals, our DFT code and VASP agreed within 0.05 eV on a centre and 1 point on a share nine times in ten, but another choice of orbitals often changes a share by 10 to 60% of itself, and typically moves a centre by 0.1 eV, or by 0.3 for an early metal's d and 0.7 for a metal's p."}, "notes": ["Our DFT code projects the states on free atoms' orbitals, made orthogonal by Löwdin's method, and our own script averages over energy, so counts and shares are approximate.", "A shell's centre is the mean energy of the middle 80% of its filled states, over all its element's atoms, and its marks are the means around their 10% and 90% points. Its count includes its share of the bonds, so a formally empty shell has one too.", "Energies are from the Fermi level, and states are counted down to −17 eV. A shell may have gaps between its marks, so its centre is a mean and needn't be a level. Weight in a distant band can pull a mark far out, and the centre too.", "Densities of states are of both spins, and are converged to about 5%, except beside narrow peaks and in dips. Those at the Fermi level are averaged over about 0.1 eV, so beside a steep edge they take in its tail.", "The rest of the states lies in shells that aren't named, such as most elements' outer s, or in no orbital, as between the atoms. Most metals' empty p shells aren't projected on, so their neighbours' counts and shares take in part of that weight.", "The d shell of Sc is wide enough to take in part of the neighbours' states, so its weight in the filled states and at the Fermi level can be too high.", "These states are calculated without spin–orbit coupling, which would split In 5p."], "structure": {"cell": {"a": 7.64, "c": 6.384}, "sites": [["Sc", "2a", 0, 0, 0], ["Mg", "4c", 0, 0.5, 0], ["In", "2b", 0, 0, 0.5], ["In", "8f", 0.25, 0.25, 0.25]], "relaxed_in": "r²SCAN", "starting_structure": "a calculated one from the Alexandria database"}, "values": {"filled_shells": {"Sc 3d": {"electrons_per_atom": 2.0, "centre_eV": -1.7, "lower_mark_eV": -5.0, "upper_mark_eV": -0.3}, "In 5s": {"electrons_per_atom": 1.3, "centre_eV": -5.43, "lower_mark_eV": -8.7, "upper_mark_eV": -1.5}, "In 5p": {"electrons_per_atom": 2.3, "centre_eV": -3.26, "lower_mark_eV": -7.3, "upper_mark_eV": -0.7}}, "states_at_the_fermi_level_per_eV_per_atom": 0.44, "mean_states_per_eV_per_atom_in_ranges_from_the_fermi_level": {"−1.5 to 0 eV": 0.41, "−0.3 to 0 eV": 0.4, "0 to 0.3 eV": 0.45, "0 to 1.5 eV": 0.62}, "shares_at_the_fermi_level_percent": {"In 5p": 46, "Sc 3d": 22, "In 5s": 15, "the rest": 17}, "states_at_the_fermi_level_per_eV_per_atom_of_its_element": {"Sc 3d": 0.78, "In 5s": 0.1, "In 5p": 0.32}}, "ground_state": {"method": "r²SCAN", "program": "our DFT code", "energy_above_hull_meV_per_atom": 68, "magnetic_order": "none"}, "notes_on_the_results": {"notes": ["Within 1.5 eV of the Fermi level the density of states, per eV and atom and averaged over about 0.1 eV, is highest (0.95) at +1.45 eV. Within 1.5 eV of the Fermi level it is lowest (0.34) at −0.55 eV."]}, "run_times": {"this_property": ["Our DFT code, r²SCAN single point with density of states (8 atoms, 7×7×7 k-mesh, 14×14×14 k-mesh for the density of states): 22 s on 16 vCPUs (AMD EPYC)."]}}